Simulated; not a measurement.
{"formula": "Mg3TeO6", "space_group": "R3", "property": "point defect", "of": {"defect": "Te on Mg's site", "site": ["Mg", "3a", 0, 0, 0.2104]}, "method": {"name": "HSE06 supercell at one k-point, with the atoms held where r²SCAN left them after a search in PBEsol, and corrected for its size", "program": "VASP 6.6.1, with our DFT code for the band gap and the permittivities, and pydefect 0.10.1 for the correction"}, "notes": ["Only the nearest neighbours are listed, so longer bonds may be left out.", "The remaining notes are on the crystal's structure and ground state.", "The gap in r²SCAN is typically 20 to 30% too narrow, by our tests."], "caution": "Some of these results are doubtful; see the notes after them.", "values": {"host_band_gap_eV": 5.04, "stable_charges": null, "transition_levels": [{"charges": "+4/+2", "above_valence_band_eV": null, "below_conduction_band_eV": null}, {"charges": "+2/0", "above_valence_band_eV": 3.72, "below_conduction_band_eV": 1.31}, {"charges": "0/-2", "above_valence_band_eV": null, "below_conduction_band_eV": null}, {"charges": "-2/-4", "above_valence_band_eV": null, "below_conduction_band_eV": null}]}, "structure": {"cell": {"a": 5.146, "c": 13.839}, "sites": [["Mg", "3a", 0, 0, 0], ["Mg", "3a", 0, 0, 0.2104], ["Mg", "3a", 0, 0, 0.4938], ["Te", "3a", 0, 0, 0.6991], ["O", "9b", 0.0352, 0.6983, 0.7698], ["O", "9b", 0.0451, 0.372, 0.2761]], "relaxed_in": "r²SCAN", "starting_structure": "a calculated one from the Open Quantum Materials Database"}, "ground_state": {"method": "r²SCAN", "program": "our DFT code", "energy_above_hull_meV_per_atom": 10, "magnetic_order": "none"}, "notes_on_the_results": {"notes": ["Charges from +4 to −4 were calculated, in a supercell of 80 atoms whose images lie 10.3 Å apart. There, at one mean-value k-point, away from Γ, VASP relaxed 38 defect structures with PBEsol, and then, with r²SCAN, the best at each charge that the defect held. A relaxation stops, often at its first step in the second functional, once it is predicted to gain under 4 meV more in the first or 8 meV in the second, and that gain is counted. One that runs out of steps may have up to 50 meV left. The size correction (after Kumagai and Oba) uses a static permittivity of 8.3 to 10.4 by axis. Of three sites it is on the one that is lowest at a charge of +4, by 1.02 and 1.10 eV in PBEsol. Its other charges were started only there, and on another site its levels may differ.", "VASP then ran HSE06 on nine of the defect's structures and on the perfect cell, with the atoms held. Those are the states that were stable in r²SCAN or might become so, and the hybrid hasn't tested any other charge. The valence-band top is the perfect cell's highest level, moved by r²SCAN's step from its k-point to the true top, and the gap of 5.0 eV is HSE06's by our DFT code. These values leave out spin–orbit coupling, which hardly changes the ground state's gap.", "The study in r²SCAN has these doubts. At a charge of +4, but for the move of the valence-band top to HSE06's, holes are bound hardly more deeply than in the perfect crystal, if at all, and may lie on the host. So that charge isn't counted. At a charge of −2, but for the move of the conduction-band bottom to HSE06's, electrons are bound hardly more deeply than in the perfect crystal, if at all, and may lie on the host. So that charge isn't counted. Whether a charge more positive than +2 is stable isn't known, since that turns on an energy that this method can't give. Whether a charge more negative than 0 is stable isn't known, since that turns on an energy that this method can't give. The hybrid ran only on its structures, so a level beside a charge of +4 and −2 isn't settled here either.", "As the Fermi level rises through the gap, the defect's charge seems to go from +4 to +2, then 0, then −2, then −4. (+4/+2) isn't settled, and came out 1.59 eV above the valence-band top and 3.45 eV below the conduction-band bottom. It takes more than one electron at once (negative U), and there the charge +3 lies 0.20 eV higher. (+2/0) lies 3.72 eV above the valence-band top and 1.31 eV below the conduction-band bottom. It takes more than one electron at once (negative U), and there the charge +1 lies 0.13 eV higher. (0/−2) isn't settled, and came out 4.39 eV above the valence-band top and 0.65 eV below the conduction-band bottom. It takes more than one electron at once, but there the charge −1 lies 0.07 eV higher, so near that a negative U isn't shown. (−2/−4) isn't settled, and came out 4.98 eV above the valence-band top and 0.06 eV below the conduction-band bottom. It takes more than one electron at once, but there the charge −3 lies 0.08 eV higher, so near that a negative U isn't shown.", "Counting from the valence-band top, the study from r²SCAN's energies, in the same gap, has (+4/+2) at 1.72 eV; (+2/0) at 3.79 eV; (0/−2) at 4.45 eV. Not all of that study's levels are settled.", "At a charge of +4, it has 6 O at 1.91 to 1.99 Å, where Mg had 6 O at 2.02 to 2.20 Å. At a charge of +2, it has 6 O at 2.06 to 2.25 Å, where Mg had 6 O at 2.02 to 2.20 Å. At a charge of 0, it has 5 O at 1.88 to 2.28 Å, where Mg had 6 O at 2.02 to 2.20 Å (of which 1 O is now 2.32 Å away). At a charge of −2, it has 4 O at 1.89 to 2.27 Å, where Mg had 6 O at 2.02 to 2.20 Å (of which 2 O are now 2.42 Å away). At a charge of −4, it has 4 O at 1.88 to 2.30 Å, where Mg had 6 O at 2.02 to 2.20 Å (of which 2 O are now 2.47 to 2.59 Å away), and lies 0.3 Å off the site, and 3 O atoms have moved 0.6 to 0.7 Å off their sites.", "At a charge of −3, HSE06 leaves a force of 0.8 eV/Å, net of any in the perfect cell, on an atom of a localised state that misses being stable by 0.08 eV, so that state might gain up to some tenths of an eV by relaxing.", "That near the conduction-band bottom, and at so high a charge, (−2/−4) may not lie in the gap at all, given the error of the correction for the cell's size.", "HSE06 often makes so wide a gap too narrow, by a few tenths of an eV or, in the widest, by over 2 eV, so levels may lie further from one edge or both than is given, and one just inside the true gap may be missed.", "The remaining notes are on the crystal's structure and ground state.", "The crystal lies 10 meV per atom above another structure of this formula, one from the Materials Project in space group R-3."], "on_the_method": {"known_error": "This sort of defect wasn't checked systematically, but donors' levels deeper than 0.1 eV were 0.3 eV from measured ones on average, and anion vacancies' 0.5 eV."}}, "run_times": {"this_property": ["Our DFT code, r²SCAN single point (10 atoms, 98 k-points): 8 s on 4 vCPUs (Intel Xeon).", "Our DFT code, HSE06 single point with band energies (10 atoms, 4×4×4 k-mesh, bands at 2 k-points): 26 s on 16 vCPUs (Intel Xeon).", "Our DFT code, r²SCAN single point with band energies (10 atoms, 6×6×6 k-mesh, bands at 4 k-points): 10 s on 4 vCPUs (Intel Xeon).", "Our DFT code, r²SCAN DFPT Γ-point phonons, permittivity and Born charges with their ground state (10 atoms, 98 k-points, further k-points of its own for the field's response): 26 s on 16 vCPUs (Intel Xeon).", "pydefect, finite-size charge corrections, 47 runs: 2 to 3 s each on 4 vCPUs, summing to 1.7 min.", "Its runs, timed or not, include those on the perfect crystal, and the semilocal search for the defect's structures."]}}